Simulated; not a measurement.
{"material": "amorphous Si₆₄N₂₁H₈O₇ at 2.140 g/cm³", "family": "covalent amorphous films", "design": {"base": "Si", "second": "N", "second_percent": 21, "third": "H", "third_percent": 8, "fourth": "O", "fourth_percent": 7, "packing": 85}, "nominal_atomic_percent": {"H": 8.0, "N": 21.0, "O": 7.0, "Si": 64.0}, "method": "One cell of this glass, which learned potentials quenched from the melt and DFT then relaxed. One cell's values scatter about the glass's. Springs hindered gas molecules from forming while it was hot, and where there is Si they also hinder any O from bonding to C or H. The density is an input. So fast a quench leaves far more dangling bonds than a real film has, and the composition may really crystallise or unmix. VASP then calculated the cells in r²SCAN+rVV10 at one k-point, without spin. A learned potential proposes how the ions follow a strain or a field, and directions in which it slides are pinned. That can leave one cell's modulus a fifth too high. The moduli are Voigt's averages, an upper bound. Neighbours are counted within 0.4 Å of the sum of their covalent radii but not across four-membered rings, and their means are over the atoms other than hydrogen. The mean bond length averages each kind of bond's median, and leaves out bonds to hydrogen. The formation energy is from the elements' crystals and molecules, with no correction. The electrons' responses are plain r²SCAN's. The spectrum is of independent electrons on a finer mesh, with the empty bands raised by HSE06's shift. The index is at 633 nm, from ε∞ in a finite field, with that spectrum's dispersion.", "check_against_measurements": {"summary": "Against measurements on deposited films, at their measured densities, this method's mean error, and its root-mean-square error in a change, were: Young's modulus 15% high and 31% (9 cases, and 4 with no value); index 31% high and 76% (10 cases, and 7 with no value); dielectric constant κ 4% low and 23% (13 cases, and 1 with no value). Over amorphous materials of all sorts, they were 1% high and 2% for 50 bond lengths, and 1% high and 13% for 53 coordination numbers. The index did no better than predicting no change. No formation energy or thermal conductivity was compared.", "properties": {"Young's modulus": {"bar": "missed, with an error in a change of 31%, against a bar of 22% and 143% for predicting no change", "least_change_taken_as_resolved": "37%"}, "dielectric constant κ": {"bar": "missed, with an error in a change of 23%, against a bar of 15% and 40% for predicting no change", "least_change_taken_as_resolved": "27%"}, "mean bond length": {"bar": "missed, with an error in a change of 2.7% among films, against a bar of 2% and 22% for predicting no change", "least_change_taken_as_resolved": "4%"}, "mean coordination number": {"bar": "missed, with an error in a change of 13% (15% among films), against a bar of 10% and 69% for predicting no change", "least_change_taken_as_resolved": "17%"}}, "failed": {"refractive index": "an error in a change of 76%, against a bar of 3.5% and 18% for predicting no change"}}, "atoms_in_the_cell": {"H": 8, "N": 22, "O": 7, "Si": 67}, "density_g_per_cm3": 2.14, "youngs_modulus_gpa": 91.528, "mean_coordination": 3.583, "mean_bond_length_angstrom": 2.08, "formation_energy_ev_per_atom": -0.448, "pressure_gpa": -2.562, "bulk_modulus_gpa": 55.918, "shear_modulus_gpa": 37.291, "hse06_gap_between_levels_at_gamma_ev": 0.52, "failures": ["It gave no response to a field. Its gap in r²SCAN is under 0.25 eV, which is too narrow for a finite field."], "structure_from_the_learned_potential": {"cubic_cell_side_angstrom": 12.147, "positions_angstrom": {"H": [[8.981, 0.148, 11.65], [3.727, 4.344, 4.134], [2.674, 7.751, 3.881], [4.637, 10.335, 3.039], [2.428, 10.783, 1.754], [10.996, 10.056, 1.204], [10.567, 8.775, 10.347], [1.099, 9.031, 0.493]], "N": [[1.318, 0.84, 5.717], [4.942, 6.012, 11.408], [8.507, 9.84, 0.643], [5.081, 8.002, 7.18], [6.584, 8.369, 11.357], [8.094, 3.647, 2.295], [6.196, 8.527, 1.869], [7.185, 6.027, 0.715], [6.146, 3.455, 4.398], [3.419, 7.584, 9.487], [5.23, 9.834, 9.3], [5.628, 3.602, 0.609], [7.364, 8.038, 8.739], [3.979, 1.752, 5.127], [5.412, 5.996, 5.319], [4.81, 5.515, 8.303], [7.667, 7.685, 6.019], [7.525, 6.645, 3.468], [8.032, 10.388, 10.049], [9.733, 8.396, 2.673], [5.168, 5.708, 2.419], [6.497, 11.085, 0.076]], "O": [[0.351, 10.384, 5.651], [3.006, 9.67, 7.75], [7.056, 10.618, 3.52], [2.66, 10.839, 10.006], [5.67, 8.481, 4.422], [0.988, 8.963, 9.217], [0.92, 11.376, 7.949]], "Si": [[1.691, 7.59, 9.864], [10.3, 1.131, 2.172], [10.448, 1.014, 6.511], [6.556, 6.631, 11.34], [5.624, 0.168, 11.337], [6.763, 8.526, 7.203], [8.301, 11.101, 4.519], [6.198, 0.798, 7.178], [9.384, 7.851, 5.601], [9.809, 5.838, 10.411], [4.074, 0.836, 8.206], [2.743, 1.592, 6.402], [0.813, 7.686, 12.053], [1.203, 7.622, 3.637], [5.416, 3.887, 8.027], [6.589, 7.176, 4.821], [2.348, 4.505, 0.724], [0.315, 9.905, 4.044], [2.695, 2.268, 1.354], [7.273, 4.22, 0.841], [8.627, 2.794, 9.513], [5.856, 9.553, 3.228], [1.783, 11.505, 2.895], [6.509, 6.791, 2.095], [4.153, 2.702, 9.711], [8.283, 11.45, 8.714], [9.302, 6.893, 3.453], [5.097, 4.864, 3.994], [10.08, 9.507, 4.024], [3.125, 1.46, 3.585], [8.18, 11.07, 11.65], [0.314, 11.804, 6.47], [2.214, 5.835, 6.805], [5.411, 2.564, 5.76], [0.461, 6.185, 5.336], [7.299, 10.824, 6.701], [1.138, 5.535, 8.888], [0.551, 1.147, 2.105], [4.732, 2.245, 12.033], [6.83, 9.395, 0.555], [9.897, 0.948, 8.775], [10.902, 5.156, 2.605], [4.05, 5.978, 9.877], [9.931, 9.016, 1.076], [7.75, 4.401, 8.001], [2.469, 4.325, 10.383], [4.265, 11.258, 9.751], [1.006, 1.965, 4.32], [4.617, 5.061, 0.773], [10.593, 6.218, 6.562], [4.178, 8.739, 8.432], [11.959, 4.021, 4.535], [1.566, 3.639, 6.494], [10.729, 7.749, 11.422], [11.063, 5.065, 8.526], [9.126, 4.374, 5.971], [9.086, 3.871, 11.528], [0.806, 6.157, 1.718], [6.979, 1.181, 9.424], [11.16, 3.269, 6.723], [7.859, 3.272, 4.005], [6.788, 9.191, 9.878], [9.744, 3.338, 1.623], [4.547, 6.396, 6.801], [9.193, 1.161, 4.336], [7.768, 6.403, 9.338], [1.817, 10.263, 8.714]]}}, "structure_relaxed_by_dft": {"cubic_cell_side_angstrom": 12.147, "positions_angstrom": {"H": [[8.998, 0.181, 11.642], [3.688, 4.386, 4.133], [2.683, 7.711, 3.885], [4.586, 10.278, 3.038], [2.419, 10.756, 1.775], [11.031, 10.057, 1.137], [10.535, 8.79, 10.351], [1.122, 9.091, 0.446]], "N": [[1.329, 0.812, 5.776], [4.962, 6.019, 11.405], [8.535, 9.837, 0.618], [5.092, 8.015, 7.182], [6.599, 8.379, 11.358], [8.091, 3.658, 2.291], [6.228, 8.532, 1.875], [7.206, 6.029, 0.71], [6.118, 3.445, 4.379], [3.413, 7.567, 9.463], [5.215, 9.829, 9.328], [5.62, 3.619, 0.617], [7.361, 8.042, 8.749], [3.998, 1.7, 5.136], [5.417, 6.0, 5.315], [4.814, 5.515, 8.29], [7.69, 7.688, 6.022], [7.558, 6.644, 3.466], [8.017, 10.43, 10.038], [9.772, 8.406, 2.668], [5.186, 5.71, 2.41], [6.523, 11.092, 0.083]], "O": [[0.401, 10.35, 5.695], [3.002, 9.68, 7.751], [7.009, 10.652, 3.501], [2.65, 10.781, 10.036], [5.707, 8.472, 4.429], [0.981, 8.926, 9.19], [0.887, 11.365, 7.995]], "Si": [[1.688, 7.577, 9.866], [10.328, 1.157, 2.153], [10.436, 1.005, 6.452], [6.576, 6.644, 11.345], [5.615, 0.156, 11.376], [6.778, 8.53, 7.202], [8.281, 11.108, 4.477], [6.166, 0.777, 7.216], [9.406, 7.844, 5.613], [9.832, 5.838, 10.375], [4.025, 0.819, 8.263], [2.765, 1.584, 6.433], [0.828, 7.735, 12.034], [1.206, 7.596, 3.641], [5.42, 3.883, 7.998], [6.62, 7.157, 4.824], [2.34, 4.54, 0.708], [0.336, 9.896, 4.092], [2.695, 2.315, 1.432], [7.278, 4.22, 0.831], [8.611, 2.784, 9.532], [5.841, 9.543, 3.23], [1.81, 11.483, 2.933], [6.534, 6.791, 2.095], [4.159, 2.715, 9.715], [8.349, 11.467, 8.703], [9.338, 6.891, 3.447], [5.08, 4.874, 3.993], [10.076, 9.528, 4.026], [3.104, 1.427, 3.622], [8.202, 11.09, 11.654], [0.297, 11.785, 6.495], [2.219, 5.811, 6.805], [5.406, 2.557, 5.759], [0.453, 6.149, 5.334], [7.301, 10.834, 6.704], [1.125, 5.538, 8.886], [0.554, 1.15, 2.199], [4.728, 2.249, 12.066], [6.852, 9.397, 0.555], [9.96, 0.992, 8.753], [10.925, 5.176, 2.523], [4.075, 5.972, 9.867], [9.961, 9.017, 1.066], [7.733, 4.414, 8.019], [2.466, 4.326, 10.362], [4.242, 11.238, 9.793], [0.997, 1.989, 4.413], [4.613, 5.084, 0.775], [10.562, 6.158, 6.548], [4.174, 8.741, 8.43], [11.856, 4.047, 4.511], [1.598, 3.623, 6.403], [10.734, 7.743, 11.406], [11.082, 4.972, 8.508], [9.05, 4.348, 5.979], [9.093, 3.896, 11.515], [0.809, 6.202, 1.667], [6.94, 1.198, 9.452], [11.098, 3.275, 6.635], [7.847, 3.279, 4.008], [6.782, 9.207, 9.88], [9.749, 3.36, 1.602], [4.534, 6.411, 6.791], [9.172, 1.175, 4.287], [7.777, 6.405, 9.363], [1.801, 10.244, 8.72]]}}, "run_times": ["melt and quenches on learned NEPs in LAMMPS, and an anneal on PET-MAD-S 1.6, 6 runs (103 to 110 atoms): 3,608 to 4,240 s each on 4 vCPUs (AMD EPYC).", "r²SCAN+rVV10 relaxation in VASP, 6 runs (103 to 110 atoms): 447 to 1,241 s each on 16 vCPUs (AMD EPYC).", "r²SCAN response to a field in VASP, 3 runs (103 to 110 atoms): 983 to 1,303 s each on 16 vCPUs (AMD EPYC, Intel Xeon).", "r²SCAN response to a field in VASP (again, by damped steps, as the Born charges had missed their sum rule), 3 runs (103 to 110 atoms): 4,508 to 7,379 s each on 16 vCPUs (AMD EPYC, Intel Xeon).", "r²SCAN+rVV10 force constants in VASP, 3 runs (103 to 110 atoms): 589 to 1,081 s each on 16 vCPUs (AMD EPYC, Intel Xeon).", "r²SCAN+rVV10 elastic constants in VASP, 6 runs (103 to 110 atoms): 789 to 1,378 s each on 16 vCPUs (AMD EPYC, Intel Xeon).", "HSE06 levels in VASP, 4 runs (103 to 110 atoms): 102 to 124 s each on 16 vCPUs (AMD EPYC, Intel Xeon).", "r²SCAN optical spectrum in VASP, 4 runs (103 to 110 atoms): 345 to 1,016 s each on 16 vCPUs (AMD EPYC, Intel Xeon).", "r²SCAN response to a field in VASP, with no result: 96 s on 16 vCPUs (AMD EPYC)."]}